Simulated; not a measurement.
{"formula": "Zr3NiIr2InGa2", "space_group": "Amm2", "property": "Mössbauer parameters", "of": {"nucleus": "193Ir"}, "method": {"name": "r²SCAN", "program": "dft", "known_error": "These runs use's own PAW data, which differ from the ground state's."}, "notes": ["Spin–orbit coupling is left out, which can move the gradients at and beside Ir and In. In our tests it moved some heavy elements' by next to nothing, and Bi's in Bi₂Se₃ by over half."], "values": {"sites": {"Ir": {"isomer_shift_mm_per_s": 1.38, "quadrupole_splitting_mm_per_s": 6.47, "Vzz_1e21_V_per_m2": 41.8, "asymmetry": 0.14, "Vzz_axis": "along a"}}}, "structure": {"cell": {"a": 3.327, "b": 12.707, "c": 7.344}, "sites": [["Zr", "2a", 0, 0, 0], ["Zr", "4d", 0, 0.2034, 0.415], ["Ni", "2a", 0, 0, 0.634], ["Ir", "4e", 0.5, 0.1684, 0.1069], ["In", "2b", 0.5, 0, 0.3583], ["Ga", "4e", 0.5, 0.1306, 0.7398]], "relaxed_in": "r²SCAN", "starting_structure": "a calculated one from the Open Quantum Materials Database"}, "ground_state": {"method": "r²SCAN", "program": "dft", "energy_above_hull_meV_per_atom": 0, "magnetic_order": "none"}, "notes_on_the_results": {"notes": ["The parameters are for atoms at rest. Velocities are for the γ ray of 73 keV. The splitting has the sign of eQVzz, for the ground level's tabulated quadrupole moment Q of +751 mb (Stone, IAEA, INDC(NDS)-0833, 2021).", "By Löwdin's projections in the DFT code, Ir's d orbitals hold 8.00 electrons, and dxy + dx²−y² − (dxz + dyz)/2 − dz² is +0.07, with z along the axis of Vzz. These counts move charge from anions to cations, so they compare only between sites with like neighbours, and to about 0.03 electron. A positive imbalance makes Vzz more positive, but uneven p orbitals, which aren't counted, often outweigh it.", "The isomer shift is against Ir metal, from the density at the nucleus by a straight line that is fitted to the measured shifts of 7 sites. So few sites make the known error itself unsure, and five of them are complex ions, which we calculated in salts of our own choice."]}, "run_times": {"this_property": ["r²SCAN single point with electric field gradients (9 atoms, 2,688 k-points): 3.3 min on 4 vCPUs (Intel Xeon).", "r²SCAN single point with electric field gradients on a coarser k-mesh as a check (9 atoms, 1,200 k-points): 79 s on 4 vCPUs (Intel Xeon).", "r²SCAN single point (9 atoms, 576 k-points): 54 s on 4 vCPUs (AMD EPYC).", "Together these used 22 vCPU-minutes."]}}